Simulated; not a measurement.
{"formula": "Sr3Ga3Si", "space_group": "C2/m", "property": "Bader charges", "method": {"name": "r²SCAN, with Bader's analysis of the density", "program": "our DFT code", "known_error": "In our tests on over 100 crystals, our DFT code's and VASP's mean charges of an element differed by 0.01 e in the median, and by about 0.3 e at most, in perchlorates, where our DFT code's match a calculation with all the electrons."}, "notes": ["Sites are numbered by element in the order of the structure's list, and are given only where an element's atoms differ by 0.05 e or more.", "A Bader charge is not an oxidation state: in a salt it's usually smaller, and in an alloy it also counts how the atoms share the space.", "Our own script averages the atoms' charges, and gives any maximum of the density on a bond between two like atoms of a non-metal or metalloid to those atoms.", "Electrons between the atoms, as in an electride, count as an atom's unless the density has a maximum there."], "values": {"mean_charges_e": {"Sr": 1.29, "Ga": -0.95, "Si": -1.02}, "charges_of_unlike_sites_e": {"Ga1": -0.42, "Ga2": -1.3, "Ga3": -1.13}, "mean_basin_volumes_Å3": {"Sr": 21.7, "Ga": 32.7, "Si": 27.5}}, "structure": {"cell": {"a": 12.151, "b": 4.339, "c": 15.331, "beta": 109.35}, "sites": [["Sr", "4i", 0.0159, 0, 0.3899], ["Sr", "4i", 0.1103, 0, 0.9225], ["Sr", "4i", 0.2401, 0, 0.2345], ["Ga", "4i", 0.3239, 0, 0.4592], ["Ga", "4i", 0.4014, 0, 0.9215], ["Ga", "4i", 0.4685, 0, 0.7661], ["Si", "4i", 0.2846, 0, 0.6164]], "relaxed_in": "r²SCAN", "starting_structure": "a calculated one from the Alexandria database"}, "ground_state": {"method": "r²SCAN", "program": "our DFT code", "energy_above_hull_meV_per_atom": 104, "magnetic_order": "none"}, "run_times": {"this_property": ["Our DFT code, r²SCAN single point with Bader charges (14 atoms, 240 k-points): 16 s on 16 vCPUs (AMD EPYC)."]}}